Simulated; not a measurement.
{"formula": "Li2ThSnCl8", "space_group": "P-1", "property": "electric field gradients and quadrupole couplings", "method": {"name": "r²SCAN+rVV10", "program": "dft", "known_error": "In our tests on 74 crystals, 83 quadrupole couplings of various elements lay typically 10% from the measured ones, and within 25% four times in five, though small ones can be far off."}, "notes": ["The gradients are for atoms at rest. Vzz is the tensor's principal value of largest size. A coupling is the size of eQVzz/h, for the isotope's tabulated quadrupole moment Q (Stone, IAEA, INDC(NDS)-0833, 2021). A site's number counts its element's sites in the structure's order.", "Spin–orbit coupling is left out, which can move the gradients at and beside Th and Sn. In our tests it moved some heavy elements' by next to nothing, and Bi's in Bi₂Se₃ by over half.", "We haven't compared a gradient at Th with measurement, so the known error doesn't cover it.", "The remaining notes are on the crystal's structure and ground state.", "The gap of a halide in r²SCAN+rVV10 is typically 25 to 35% too narrow, by our tests."], "caution": "Some of these results are doubtful; see the notes after them.", "values": {"sites": {"Li": {"Vzz_1e21_V_per_m2": 0.088, "asymmetry": 0.33, "isotope": "7Li", "quadrupole_coupling_size_MHz": 0.085, "highest_NQR_line_MHz": 0.043}, "Th": {"Vzz_1e21_V_per_m2": 25.5, "asymmetry": 0.16, "isotope": "229Th", "quadrupole_coupling_size_MHz": 1915, "highest_NQR_line_MHz": 572}, "Sn": {"Vzz_1e21_V_per_m2": -9.37, "asymmetry": 0.74}, "Cl1": {"Vzz_1e21_V_per_m2": -5.27, "asymmetry": 1.0, "isotope": "35Cl", "quadrupole_coupling_size_MHz": 10.4, "highest_NQR_line_MHz": 6.01}, "Cl2": {"Vzz_1e21_V_per_m2": -4.83, "asymmetry": 0.37, "Vzz_axis": "at 59° to its shortest bond (to Li)", "isotope": "35Cl", "quadrupole_coupling_size_MHz": 9.54, "highest_NQR_line_MHz": 4.88}, "Cl3": {"Vzz_1e21_V_per_m2": 3.2, "asymmetry": 0.9, "Vzz_axis": "at 37° to its shortest bond (to Li)", "isotope": "35Cl", "quadrupole_coupling_size_MHz": 6.31, "highest_NQR_line_MHz": 3.55}, "Cl4": {"Vzz_1e21_V_per_m2": 5.57, "asymmetry": 0.28, "Vzz_axis": "at 57° to its shortest bond (to Li)", "isotope": "35Cl", "quadrupole_coupling_size_MHz": 11.0, "highest_NQR_line_MHz": 5.57}}}, "structure": {"cell": {"a": 6.309, "b": 6.535, "c": 8.562, "alpha": 72.21, "beta": 90.04, "gamma": 78.61}, "sites": [["Li", "2i", 0.4535, 0.363, 0.6716], ["Th", "1a", 0, 0, 0], ["Sn", "1b", 0, 0, 0.5], ["Cl", "2i", 0.1088, 0.2382, 0.1817], ["Cl", "2i", 0.1011, 0.2592, 0.7024], ["Cl", "2i", 0.3952, 0.7465, 0.0572], ["Cl", "2i", 0.4122, 0.7403, 0.5533]], "relaxed_in": "r²SCAN+rVV10", "starting_structure": "a calculated one from the Alexandria database"}, "ground_state": {"method": "r²SCAN+rVV10", "program": "dft", "energy_above_hull_meV_per_atom": 83, "magnetic_order": "none"}, "notes_on_the_results": {"notes": ["By Löwdin's projections, Cl1's p orbital along the axis of Vzz holds 1.87 electrons, and the two across it 1.75 each on average; Cl2's p orbital along the axis of Vzz holds 1.89 electrons, and the two across it 1.78 each on average; Cl4's p orbital along the axis of Vzz holds 1.79 electrons, and the two across it 1.93 each on average. These counts move charge from anions to cations, so they compare only between sites with like neighbours, and to about 0.03 electron. In our tests an imbalance of under 0.2 electron followed the gradient poorly.", "Where the asymmetry is near 1, Vzz's sign and axis say little."]}, "run_times": {"this_property": ["r²SCAN+rVV10 single point with electric field gradients (12 atoms, 120 k-points): 23 s on 16 vCPUs (Intel Xeon).", "r²SCAN+rVV10 single point (12 atoms, 120 k-points): 18 s on 16 vCPUs (Intel Xeon).", "Together these used 11 vCPU-minutes."]}}